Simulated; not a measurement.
{"formula": "MgZnS2", "space_group": "Pmc2_1", "property": "point defect", "of": {"defect": "Mg on Zn's site"}, "method": {"name": "DD-RSH-CAM supercell at one k-point, with the atoms held where r²SCAN left them after a search in PBEsol, and corrected for its size", "program": "VASP 6.6.1, with our DFT code for the band gap and the permittivities, and pydefect 0.10.1 for the correction"}, "notes": ["Charges from +2 to −2 were calculated, in a supercell of 48 atoms whose images lie 10.1 Å apart. There, at one mean-value k-point, away from Γ, VASP relaxed 17 defect structures with PBEsol, and then, with r²SCAN, the best at each charge that the defect held. A relaxation stops, often at its first step in the second functional, once it is predicted to gain under 4 meV more in the first or 8 meV in the second, and that gain is counted. One that runs out of steps may have up to 50 meV left. The size correction (after Kumagai and Oba) uses a static permittivity of 7.1 to 7.6 by axis.", "An electron that might trap itself beside it wasn't sought. This Mg has no valence electron left to give once the defect's charge is 0, so at +2 the further holes are on the host's atoms. Only the nearest neighbours are listed, so longer bonds may be left out.", "The remaining notes are on the crystal's structure and ground state.", "The gap in r²SCAN is typically 20 to 30% too narrow, by our tests."], "caution": "Some of these results are doubtful; see the notes after them.", "structure": {"cell": {"a": 3.906, "b": 6.795, "c": 6.368}, "sites": [["Mg", "2a", 0, 0.1708, 0], ["Zn", "2b", 0.5, 0.336, 0.5], ["S", "2a", 0, 0.1737, 0.3853], ["S", "2b", 0.5, 0.3434, 0.8679]], "relaxed_in": "r²SCAN", "starting_structure": "a calculated one from the Alexandria database"}, "values": {"host_band_gap_eV": 4.8, "stable_charges": [2, 0], "further_charges_may_be_stable": true, "transition_levels": [{"charges": "+2/0", "above_valence_band_eV": 0.13, "below_conduction_band_eV": 4.67}]}, "ground_state": {"method": "r²SCAN", "program": "our DFT code", "energy_above_hull_meV_per_atom": 26, "magnetic_order": "none"}, "notes_on_the_results": {"notes": ["VASP then ran DD-RSH-CAM on two of the defect's structures and on the perfect cell, with the atoms held. Those are the states that were stable in r²SCAN or might become so, and the hybrid hasn't tested any other charge. The valence-band top is the perfect cell's highest level, moved by r²SCAN's step from its k-point to the true top, and the gap of 4.8 eV is DD-RSH-CAM's by our DFT code. DD-RSH-CAM's share of exact exchange falls from 100% at short range to 22% at long range, which is the inverse of the crystal's electronic permittivity, and is half way between at 0.4 Å.", "As the Fermi level rises through the gap, the defect's charge goes from +2 to 0. (+2/0) lies 0.13 eV above the valence-band top and 4.67 eV below the conduction-band bottom. It takes more than one electron at once, and there the charge +1 lies at most 0.13 eV higher (which is what a free hole adds to the charge of 0), so the size of any negative U isn't known. No negative state was found to be stable in the gap.", "Counting from the valence-band top, the study from r²SCAN's energies, in HSE06's gap of 3.9 eV, has no level in the gap.", "At a charge of 0, it has 4 S at 2.44 Å, where Zn had 4 S at 2.35 Å. At a charge of +2, it has 4 S at 2.33 to 2.69 Å, where Zn had 4 S at 2.35 Å, and lies 0.7 Å off the site, and one S atom has moved 1.3 Å off its site, and two S have formed a bond of 2.15 Å.", "That near the valence-band top, and at so high a charge, (+2/0) may not lie in the gap at all, given the error of the correction for the cell's size."], "on_the_method": {"known_error": "This sort of defect wasn't checked systematically, but donors' levels deeper than 0.1 eV were 0.4 eV from measured ones on average, and anion vacancies' 0.2 eV."}}, "run_times": {"this_property": ["Our DFT code, r²SCAN DFPT permittivity and Born charges with their ground state (8 atoms, 54 k-points, further k-points of its own for the field's response): 43 s on 4 vCPUs (AMD EPYC).", "Our DFT code, RPA@r²SCAN dielectric matrix at one q-point with its ground state (8 atoms, 4 k-points, 705 empty bands, 150 eV screening cutoff): 14 s on 16 vCPUs (AMD EPYC).", "Our DFT code, DD-RSH-CAM single point (8 atoms, 45 k-points): 22 s on 16 vCPUs (AMD EPYC).", "Our DFT code, DD-RSH-CAM's screened stand-in single point with band energies (8 atoms, 45 k-points, bands at 1 k-point): 36 s on 16 vCPUs (AMD EPYC).", "Our DFT code, r²SCAN single point (8 atoms, 54 k-points): 7 s on 4 vCPUs (AMD EPYC).", "Our DFT code, HSE06 single point with band energies (8 atoms, 45 k-points, bands at 1 k-point): 25 s on 16 vCPUs (AMD EPYC).", "Our DFT code, r²SCAN single point with band energies (8 atoms, 128 k-points, bands at 4 k-points): 10 s on 4 vCPUs (AMD EPYC).", "Our DFT code, r²SCAN DFPT Γ-point phonons, permittivity and Born charges with their ground state (8 atoms, 54 k-points, further k-points of its own for the field's response): 44 s on 16 vCPUs (Intel Xeon).", "pydefect, finite-size charge corrections, 18 runs: 2 to 5 s each on 4 vCPUs (AMD EPYC), summing to 57 s.", "Its runs, timed or not, include those on the perfect crystal, and the semilocal search for the defect's structures."]}}